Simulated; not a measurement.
{"material": "amorphous SiO₂/largely crystalline HfO₂ with an oxide layer of 75% P and 25% Ga", "family": "dipole layers between amorphous silica and largely crystalline hafnia", "design": {"dopant": "P", "codopant": "Ga", "share": 25}, "added_cations_1e14_per_cm2": {"Ga": 1.81, "P": 5.44}, "method": "Learned potentials made this structure. NEP89 quenched the two films, and PET-MAD relaxed them, and then, with every mass set to 25 u, melted the middle of the stack at 5000 K, held it at 3200 K for 4.5 ps, cooled it to 1400 K in 9 ps and then to 100 K, and relaxed it. r²SCAN at 500 eV (PAW, Γ point, dipole correction) then relaxed it for up to 12 steps, towards 0.12 eV/Å. Atoms tagged 0 stayed where the potentials put them, and those tagged 2 moved as one body. The undoped stacks' and crystalline oxides' values were calculated beforehand in the DFT code, with the same PAW files. A threshold shift is the vacuum step of a blank, which is the same stack with a layer of HfO₂, less this stack's. In trials with P alone, no chain of bonds joined the silica to the hafnia in 3 of 16 cells. The shift of such a cell is that of two separate faces with the oxide between them, and not of a bonded gate stack.", "check_against_measurements": "This method missed its check: for six elements, differences between mean shifts were 0.32 V off, where 0.25 was allowed and predicting no change gives 0.44. That supports a large change's direction, and not its size. The other quantities are unchecked. No measured shift was compared for Ga. No measured shift was compared for P.", "limits": "There is no silicon channel, gate metal or fixed charge, and the layer was put at the interface by hand. The potentials have no explicit long-range electrostatics. PET-MAD's energies favour large dipoles more than r²SCAN's do, so it probably exaggerates differences between layers. The slab's free faces can set its gap. The melt's height is fixed by an assumed volume for each oxide, which the added thickness mostly repeats.", "note": "This is one small glass. Its step scatters from glass to glass by 0.6 to 1.2 V, depending on the layer, so only the mean of many is a prediction. A state's shares are as the DFT code divides it among the atoms, and another division would give other shares.", "zero_of_the_shifts": "The blank only adds HfO₂ to HfO₂, which should shift nothing, yet its vacuum step lies 0.26 ± 0.05 V from that of the stack with no layer, for an unknown cause. So the zero of these shifts is unsure by about that much, and those from the blank were mostly more negative than the measured ones.", "threshold_shift_of_all_cells_V": {"mean": -0.287, "standard_error": 0.1, "cells": 124, "mean_from_the_stack_with_no_layer": -0.021}, "left_out_of_the_mean_because": "the gap was under 0.2 eV", "r2SCAN": {"vacuum_step_hafnia_less_silica_eV": -4.399, "slab_gap_eV": 0.042, "highest_filled_state_shares": {"O": 0.94, "Si": 0.06, "Hf": 0.0, "P": 0.0, "Ga": 0.0}, "lowest_empty_state_shares": {"O": 0.4, "Si": 0.0, "Hf": 0.6, "P": 0.0, "Ga": 0.0}, "threshold_shift_V": 3.03, "largest_force_left_eV_per_angstrom": 1.242, "dopants": {"Ga": {"effective_coordination_number": 3.93, "oxygen_bond_angstrom": 1.863, "share_of_its_oxygens_on_Si": 0.0, "share_of_its_oxygens_on_Hf": 0.14}, "P": {"effective_coordination_number": 3.82, "oxygen_bond_angstrom": 1.54, "share_of_its_oxygens_on_Si": 0.14, "share_of_its_oxygens_on_Hf": 0.38}}, "Si_O_Si_bridges": 46, "oxygens_on_one_Si": 4, "O_O_bonds": 0}, "structure_from_the_learned_potentials": {"cell_angstrom": [10.5, 10.5, 30.0], "elements": "O O Si O O O O Si Si O O Si O O O Si O O Si Si Si O O Si O O O Si O O Si Si O O O O O Si Si O O O Si Si O O Si O O Si O O O O O O O O O Si O Si Si O O O O Si Si O O Si Hf O O O Hf Hf O O O Hf O Hf O Hf Hf O O Hf Hf O O O O Hf O O O O Hf Hf O Hf Hf O O O O O O O O O Hf Hf Hf Hf O O O O O Hf O O Hf O O O O Hf O O O Hf Hf O O O Hf O O O O O O O O P O O O P O O O O P O P Ga O Ga O O P O O P", "tags": "10001011101011000110110111110011001110110101000100010101111001010000100011221212111121222222212221121212211211221112122212211111111212221122122111111111111111111111111111", "positions_angstrom": [[9.398, 2.642, 10.549], [0.514, 7.755, 8.057], [7.578, 5.099, 6.096], [5.448, 2.96, 7.45], [10.282, 0.35, 11.173], [6.96, 9.418, 5.878], [9.808, 8.395, 11.723], [7.879, 2.398, 11.106], [2.53, 0.64, 9.408], [1.35, 4.02, 5.511], [1.221, 9.768, 12.982], [0.034, 3.964, 6.496], [1.231, 1.643, 9.388], [3.923, 9.559, 12.764], [3.249, 5.728, 5.742], [6.077, 6.374, 8.349], [7.47, 6.648, 5.522], [9.79, 6.362, 9.763], [10.239, 1.385, 9.967], [3.808, 7.034, 6.506], [5.736, 4.567, 10.611], [7.1, 3.724, 10.703], [5.039, 7.69, 5.677], [7.648, 0.55, 13.372], [0.676, 6.261, 11.94], [7.951, 9.101, 9.858], [7.177, 1.11, 10.498], [4.842, 6.192, 12.84], [6.71, 7.757, 7.782], [0.316, 5.029, 7.687], [6.852, 10.22, 9.712], [2.51, 9.59, 11.983], [4.504, 6.445, 7.88], [2.979, 3.756, 7.582], [7.836, 2.014, 12.707], [2.702, 0.324, 10.969], [8.384, 6.32, 12.022], [4.164, 3.02, 8.407], [9.777, 6.844, 11.309], [9.1, 10.317, 13.458], [4.05, 3.232, 5.259], [1.901, 6.099, 9.647], [5.555, 2.891, 5.843], [10.204, 9.794, 12.364], [9.461, 0.794, 8.69], [3.743, 1.508, 8.815], [9.966, 0.881, 7.16], [5.484, 9.644, 10.511], [0.534, 10.145, 6.848], [2.902, 4.169, 5.991], [2.411, 9.718, 8.587], [6.058, 6.006, 9.909], [6.595, 4.036, 5.331], [5.31, 4.804, 12.137], [0.008, 2.388, 6.883], [6.523, 10.03, 12.882], [5.466, 7.611, 12.333], [3.332, 6.19, 12.076], [2.221, 8.275, 11.085], [0.559, 6.25, 8.698], [9.084, 4.483, 5.93], [5.367, 9.203, 12.078], [1.488, 8.949, 7.501], [4.587, 3.808, 9.757], [8.576, 0.774, 6.35], [6.12, 1.372, 5.668], [6.996, 5.216, 7.631], [7.029, 0.372, 6.604], [2.09, 6.655, 11.199], [2.605, 8.134, 6.615], [6.599, 0.377, 8.229], [6.583, 7.89, 6.158], [2.139, 1.886, 19.184], [3.124, 9.108, 21.036], [6.612, 5.529, 24.733], [1.693, 0.281, 22.927], [4.456, 3.817, 20.654], [2.804, 9.028, 23.209], [8.326, 5.514, 21.079], [9.47, 3.779, 22.729], [5.913, 7.244, 19.07], [2.044, 5.613, 19.229], [1.084, 7.252, 18.093], [9.621, 3.772, 20.624], [4.169, 2.031, 24.698], [2.11, 9.111, 19.2], [0.217, 0.277, 24.314], [4.223, 0.281, 22.733], [9.418, 2.03, 24.689], [2.807, 2.03, 23.218], [8.054, 5.528, 23.205], [9.416, 5.533, 24.685], [6.613, 9.024, 24.734], [3.118, 1.976, 21.036], [1.36, 2.029, 24.741], [5.468, 0.275, 24.318], [4.22, 3.778, 22.734], [0.447, 8.791, 20.481], [2.372, 8.99, 17.062], [6.939, 3.776, 22.926], [4.548, 7.271, 20.687], [5.467, 7.276, 24.312], [9.742, 8.893, 16.836], [5.468, 3.777, 24.319], [8.055, 2.028, 23.211], [0.442, 2.322, 20.314], [3.08, 5.531, 21.083], [1.69, 3.779, 22.928], [8.413, 7.242, 19.154], [3.194, 7.283, 19.236], [9.467, 7.277, 22.722], [6.94, 0.277, 22.924], [8.381, 3.826, 19.087], [5.664, 8.962, 20.947], [6.97, 2.204, 19.332], [0.215, 3.778, 24.317], [7.053, 8.903, 19.422], [2.804, 5.53, 23.212], [1.359, 5.531, 24.735], [9.471, 0.282, 22.726], [1.258, 4.7, 17.56], [4.218, 7.276, 22.728], [6.612, 2.025, 24.738], [4.642, 0.282, 20.69], [5.633, 2.132, 20.891], [3.413, 0.275, 19.052], [9.905, 0.218, 20.537], [5.662, 5.531, 20.91], [3.024, 3.814, 19.202], [2.976, 4.272, 15.74], [8.83, 10.287, 18.819], [0.215, 7.278, 24.309], [8.431, 9.09, 21.043], [1.686, 7.279, 22.917], [4.17, 9.026, 24.684], [8.054, 9.027, 23.204], [7.036, 5.548, 19.396], [6.248, 0.282, 19.371], [6.938, 7.278, 22.916], [1.361, 9.025, 24.734], [9.669, 7.251, 20.646], [9.419, 9.029, 24.679], [4.168, 5.531, 24.689], [0.592, 3.593, 15.455], [4.134, 6.049, 14.406], [2.02, 2.367, 17.148], [7.093, 0.934, 14.92], [3.063, 6.625, 16.612], [0.872, 0.26, 19.098], [7.727, 1.674, 16.096], [8.918, 4.94, 13.917], [5.848, 3.866, 19.079], [6.604, 6.026, 13.844], [8.066, 6.172, 13.55], [8.931, 0.685, 16.518], [8.367, 2.947, 15.706], [9.152, 5.773, 16.711], [7.295, 9.274, 17.288], [3.976, 5.544, 15.834], [0.941, 7.376, 15.541], [1.82, 7.614, 16.743], [9.422, 4.417, 15.569], [8.67, 7.42, 14.283], [9.57, 7.294, 15.859], [8.441, 1.892, 20.891], [0.322, 5.511, 20.287], [1.691, 3.705, 16.49], [5.141, 5.262, 16.667], [6.826, 1.798, 17.291], [8.689, 9.851, 17.311]]}, "structure_after_r2SCAN": {"cell_angstrom": [10.5, 10.5, 30.0], "elements": "O O Si O O O O Si Si O O Si O O O Si O O Si Si Si O O Si O O O Si O O Si Si O O O O O Si Si O O O Si Si O O Si O O Si O O O O O O O O O Si O Si Si O O O O Si Si O O Si Hf O O O Hf Hf O O O Hf O Hf O Hf Hf O O Hf Hf O O O O Hf O O O O Hf Hf O Hf Hf O O O O O O O O O Hf Hf Hf Hf O O O O O Hf O O Hf O O O O Hf O O O Hf Hf O O O Hf O O O O O O O O P O O O P O O O O P O P Ga O Ga O O P O O P", "tags": "10001011101011000110110111110011001110110101000100010101111001010000100011221212111121222222212221121212211211221112122212211111111212221122122111111111111111111111111111", "positions_angstrom": [[9.45, 2.438, 10.729], [0.514, 7.755, 8.057], [7.578, 5.099, 6.096], [5.448, 2.96, 7.45], [10.489, 0.094, 10.992], [6.96, 9.418, 5.878], [9.857, 8.255, 11.776], [7.886, 2.238, 11.134], [2.557, 0.625, 9.411], [1.35, 4.02, 5.511], [1.346, 9.646, 12.93], [0.034, 3.964, 6.496], [1.267, 1.632, 9.42], [4.044, 9.38, 12.714], [3.249, 5.728, 5.742], [6.077, 6.374, 8.349], [7.47, 6.648, 5.522], [9.845, 6.272, 9.819], [10.287, 1.281, 9.966], [3.808, 7.034, 6.506], [5.846, 4.48, 10.56], [7.155, 3.556, 10.608], [5.039, 7.69, 5.677], [7.745, 0.405, 13.294], [0.857, 6.199, 11.924], [8.107, 9.018, 9.73], [7.247, 0.902, 10.58], [4.878, 6.078, 12.67], [6.71, 7.757, 7.782], [0.316, 5.029, 7.687], [6.973, 10.065, 9.641], [2.641, 9.515, 11.925], [4.504, 6.445, 7.88], [2.979, 3.756, 7.582], [7.756, 1.935, 12.762], [2.825, 0.283, 10.963], [8.71, 6.07, 12.264], [4.164, 3.02, 8.407], [9.914, 6.72, 11.361], [9.238, 10.293, 13.286], [4.05, 3.232, 5.259], [1.952, 6.073, 9.56], [5.555, 2.891, 5.843], [10.342, 9.672, 12.266], [9.461, 0.794, 8.69], [3.743, 1.508, 8.815], [9.966, 0.881, 7.16], [5.597, 9.43, 10.471], [0.534, 10.145, 6.848], [2.902, 4.169, 5.991], [2.411, 9.718, 8.587], [6.112, 5.945, 9.906], [6.595, 4.036, 5.331], [5.54, 4.746, 12.137], [0.008, 2.388, 6.883], [6.62, 9.879, 12.87], [5.651, 7.448, 12.441], [3.422, 6.063, 11.94], [2.368, 8.207, 11.011], [0.559, 6.25, 8.698], [9.084, 4.483, 5.93], [5.502, 9.039, 12.035], [1.488, 8.949, 7.501], [4.612, 3.787, 9.777], [8.576, 0.774, 6.35], [6.12, 1.372, 5.668], [6.996, 5.216, 7.631], [7.029, 0.372, 6.604], [2.185, 6.605, 11.083], [2.605, 8.134, 6.615], [6.599, 0.377, 8.229], [6.583, 7.89, 6.158], [3.504, 1.511, 18.965], [4.537, 8.776, 20.815], [8.089, 5.18, 24.483], [3.17, -0.068, 22.677], [5.927, 3.503, 20.366], [4.281, 8.678, 22.959], [9.797, 5.171, 20.771], [10.947, 3.43, 22.478], [7.336, 6.87, 18.816], [3.444, 5.199, 19.034], [2.139, 6.864, 18.294], [11.088, 3.437, 20.369], [5.647, 1.682, 24.447], [3.452, 8.763, 19.045], [1.695, -0.072, 24.064], [5.7, -0.068, 22.483], [10.896, 1.681, 24.438], [4.284, 1.681, 22.968], [9.531, 5.179, 22.955], [10.894, 5.184, 24.434], [8.091, 8.674, 24.484], [4.551, 1.6, 20.791], [2.838, 1.68, 24.491], [6.946, -0.074, 24.068], [5.698, 3.428, 22.484], [1.872, 8.533, 20.401], [3.25, 8.461, 16.879], [8.416, 3.427, 22.676], [5.981, 6.857, 20.409], [6.944, 6.926, 24.061], [10.804, 8.739, 16.582], [6.945, 3.428, 24.069], [9.533, 1.678, 22.961], [1.87, 1.922, 20.156], [4.536, 5.164, 20.828], [3.167, 3.43, 22.678], [9.868, 7.002, 18.951], [4.535, 6.93, 19.008], [10.945, 6.928, 22.472], [8.417, -0.072, 22.674], [9.836, 3.382, 18.835], [7.037, 8.548, 20.749], [8.387, 1.843, 19.164], [1.692, 3.429, 24.067], [8.44, 8.535, 19.273], [4.281, 5.181, 22.961], [2.837, 5.182, 24.485], [10.949, -0.067, 22.476], [2.162, 4.202, 17.751], [5.695, 6.927, 22.477], [8.09, 1.676, 24.487], [6.016, -0.074, 20.454], [7.048, 1.832, 20.67], [4.778, -0.111, 18.798], [11.27, -0.085, 20.291], [7.105, 5.174, 20.639], [4.415, 3.431, 18.941], [3.124, 4.002, 15.376], [10.112, 10.31, 18.48], [1.692, 6.929, 24.059], [9.87, 8.8, 20.794], [3.164, 6.93, 22.667], [5.647, 8.677, 24.434], [9.531, 8.678, 22.953], [8.578, 5.213, 18.979], [7.704, -0.082, 19.376], [8.415, 6.928, 22.666], [2.839, 8.676, 24.484], [11.2, 6.897, 20.362], [10.896, 8.68, 24.429], [5.645, 5.182, 24.439], [0.89, 2.99, 15.916], [4.45, 5.841, 14.312], [2.947, 1.976, 17.038], [7.397, 0.578, 14.948], [3.802, 6.014, 16.733], [2.236, -0.113, 18.879], [8.264, 1.321, 15.956], [9.773, 4.851, 14.086], [7.313, 3.553, 18.8], [7.302, 5.704, 14.306], [8.662, 5.95, 13.819], [9.656, 0.467, 16.108], [8.622, 2.697, 15.497], [9.57, 5.423, 16.943], [8.456, 8.982, 17.208], [4.406, 4.979, 15.561], [1.563, 6.675, 15.805], [2.611, 7.11, 16.798], [9.867, 4.038, 15.708], [9.32, 7.251, 14.483], [10.198, 6.987, 16.029], [9.868, 1.583, 20.736], [1.838, 5.135, 20.269], [2.266, 3.249, 16.545], [5.544, 4.317, 16.193], [7.669, 1.3, 17.331], [9.765, 9.723, 17.054]]}, "run_times": ["melt and quench of 2 cells with the learned potential PET-MAD, 64 runs (170 atoms): 2,056 to 5,456 s each on 4 vCPUs (AMD EPYC, Intel Xeon).", "r²SCAN relaxation, 127 runs (170 atoms): 117 to 1,226 s each on 16 vCPUs (AMD EPYC, Intel Xeon).", "HSE06 single point, 4 runs (170 atoms): 515 to 1,251 s each on 16 vCPUs (AMD EPYC, Intel Xeon)."]}